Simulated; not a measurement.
{"formula": "Sr2AuIn3", "space_group": "Fmmm", "property": "orbital make-up of the electronic states", "method": {"name": "r²SCAN, with Löwdin's projections of the states", "program": "our DFT code", "known_error": "In our tests on 61 crystals, our DFT code and VASP agreed within 0.05 eV on a centre and 1 point on a share nine times in ten, but another choice of orbitals often changes a share by 10 to 60% of itself, and typically moves a centre by 0.1 eV, or by 0.3 for an early metal's d and 0.7 for a metal's p."}, "notes": ["Our DFT code projects the states on free atoms' orbitals, made orthogonal by Löwdin's method, and our own script averages over energy, so counts and shares are approximate.", "A shell's centre is the mean energy of the middle 80% of its filled states, over all its element's atoms, and its marks are the means around their 10% and 90% points. Its count includes its share of the bonds, so a formally empty shell has one too.", "Energies are from the Fermi level, and states are counted down to −12 eV, or −17 for In 5s and In 5p. A shell may have gaps between its marks, so its centre is a mean and needn't be a level. Weight in a distant band can pull a mark far out, and the centre too.", "Densities of states are of both spins, and are converged to about 5%, except beside narrow peaks and in dips. Those at the Fermi level are averaged over about 0.1 eV, so beside a steep edge they take in its tail.", "The rest of the states lies in shells that aren't named, such as most elements' outer s, or in no orbital, as between the atoms. Most metals' empty p shells aren't projected on, so their neighbours' counts and shares take in part of that weight.", "The empty d shell of Sr is projected on for the shares, and not for the counts.", "The d shell of Sr is wide enough to take in part of the neighbours' states, so its weight at the Fermi level can be too high.", "These states are calculated without spin–orbit coupling, which would split Au 5d and In 5p."], "caution": "The crystal's structure or ground state is in some doubt; see the notes after the results.", "values": {"filled_shells": {"Au 5d": {"electrons_per_atom": 9.7, "centre_eV": -4.36, "lower_mark_eV": -5.1, "upper_mark_eV": -3.8}, "In 5s": {"electrons_per_atom": 1.3, "centre_eV": -5.56, "lower_mark_eV": -7.4, "upper_mark_eV": -2.0}, "In 5p": {"electrons_per_atom": 2.6, "centre_eV": -2.04, "lower_mark_eV": -5.5, "upper_mark_eV": -0.4}}, "states_at_the_fermi_level_per_eV_per_atom": 0.4, "mean_states_per_eV_per_atom_in_ranges_from_the_fermi_level": {"−1.5 to 0 eV": 0.53, "−0.3 to 0 eV": 0.45, "0 to 0.3 eV": 0.38, "0 to 1.5 eV": 0.43}, "shares_at_the_fermi_level_percent": {"In 5p": 58, "Sr 4d": 31, "Au 5d": 3, "In 5s": 2, "the rest": 6}, "states_at_the_fermi_level_per_eV_per_atom_of_its_element": {"Sr 4d": 0.37, "Au 5d": 0.08, "In 5s": 0.017, "In 5p": 0.46}}, "structure": {"cell": {"a": 8.025, "b": 9.947, "c": 17.209}, "sites": [["Sr", "8f", 0.25, 0.25, 0.25], ["Sr", "8g", 0.2439, 0, 0], ["Au", "8i", 0, 0, 0.1673], ["In", "8i", 0, 0, 0.3295], ["In", "16m", 0, 0.2449, 0.0856]], "relaxed_in": "r²SCAN", "starting_structure": "a calculated one from the Alexandria database"}, "ground_state": {"method": "r²SCAN", "program": "our DFT code", "energy_above_hull_meV_per_atom": 52, "magnetic_order": "none"}, "notes_on_the_results": {"notes": ["Within 1.5 eV of the Fermi level the density of states, per eV and atom and averaged over about 0.1 eV, is highest (0.74) at −0.70 eV. It stays above half of that from −1.83 to +0.18 eV, which reaches beyond those 1.5 eV. Within 1.5 eV of the Fermi level it is lowest (0.30) at +0.30 eV.", "The remaining notes are on the crystal's structure and ground state.", "Another structure of this formula, one from Alexandria in space group Cm, lies 32 meV per atom below the crystal."]}, "run_times": {"this_property": ["Our DFT code, r²SCAN single point with density of states, 2 runs (12 atoms, 6×6×6 k-mesh, 11×11×11 k-mesh for the density of states): 82 s to 1.7 min each on 16 vCPUs (Intel Xeon).", "Of these, the runs added for the analysis of the shells (methods run: r²SCAN) used 27 vCPU-minutes.", "Of these, the runs added for the analysis of the Fermi level (methods run: r²SCAN) used 22 vCPU-minutes.", "A calculation may also rest on runs that weren't added for it."]}}